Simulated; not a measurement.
{"formula": "NiIrAs6", "space_group": "C2/m", "property": "orbital make-up of the electronic states", "method": {"name": "r²SCAN, with Löwdin's projections of the states", "program": "our DFT code", "known_error": "In our tests on 61 crystals, our DFT code and VASP agreed within 0.05 eV on a centre and 1 point on a share nine times in ten, but another choice of orbitals often changes a share by 10 to 60% of itself, and typically moves a centre by 0.1 eV, or by 0.3 for an early metal's d and 0.7 for a metal's p."}, "notes": ["Our DFT code projects the states on free atoms' orbitals, made orthogonal by Löwdin's method, and our own script averages over energy, so counts and shares are approximate.", "A shell's centre is the mean energy of the middle 80% of its filled states, over all its element's atoms, and its marks are the means around their 10% and 90% points. Its count includes its share of the bonds, so a formally empty shell has one too.", "Energies are from the Fermi level, and states are counted down to −12 eV, or −17 for As 4s and As 4p. A shell may have gaps between its marks, so its centre is a mean and needn't be a level. Weight in a distant band can pull a mark far out, and the centre too.", "Densities of states are of both spins, and are converged to about 5%, except beside narrow peaks and in dips. Those at the Fermi level are averaged over about 0.1 eV, so beside a steep edge they take in its tail.", "The rest of the states lies in shells that aren't named, such as most elements' outer s, or in no orbital, as between the atoms. Most metals' empty p shells aren't projected on, so their neighbours' counts and shares take in part of that weight.", "These states are calculated without spin–orbit coupling, which would split Ir 5d."], "values": {"filled_shells": {"Ni 3d": {"electrons_per_atom": 8.8, "centre_eV": -3.09, "lower_mark_eV": -4.6, "upper_mark_eV": -2.0}, "Ir 5d": {"electrons_per_atom": 7.9, "centre_eV": -3.89, "lower_mark_eV": -6.4, "upper_mark_eV": -2.1}, "As 4s": {"electrons_per_atom": 1.7, "centre_eV": -11.74, "lower_mark_eV": -14.5, "upper_mark_eV": -6.4}, "As 4p": {"electrons_per_atom": 3.3, "centre_eV": -4.36, "lower_mark_eV": -8.9, "upper_mark_eV": -1.8}}, "states_at_the_fermi_level_per_eV_per_atom": 0.38, "mean_states_per_eV_per_atom_in_ranges_from_the_fermi_level": {"−1.5 to 0 eV": 0.15, "−0.3 to 0 eV": 0.33, "0 to 0.3 eV": 0.37, "0 to 1.5 eV": 0.44}, "shares_at_the_fermi_level_percent": {"As 4p": 45, "Ni 3d": 28, "As 4s": 13, "Ir 5d": 11, "the rest": 4}, "states_at_the_fermi_level_per_eV_per_atom_of_its_element": {"Ni 3d": 0.85, "Ir 5d": 0.33, "As 4s": 0.067, "As 4p": 0.23}}, "structure": {"cell": {"a": 11.935, "b": 8.438, "c": 8.43, "beta": 134.98}, "sites": [["Ni", "4e", 0.25, 0.25, 0], ["Ir", "4f", 0.25, 0.25, 0.5], ["As", "4i", 0.1495, 0, 0.2924], ["As", "4i", 0.1546, 0, 0.0035], ["As", "8j", 0.0046, 0.353, 0.852], ["As", "8j", 0.1473, 0.1531, 0.6521]], "relaxed_in": "r²SCAN", "starting_structure": "a calculated one from the Alexandria database"}, "ground_state": {"method": "r²SCAN", "program": "our DFT code", "energy_above_hull_meV_per_atom": 40, "magnetic_order": "none"}, "notes_on_the_results": {"notes": ["Within 1.5 eV of the Fermi level the density of states, per eV and atom and averaged over about 0.1 eV, is highest (0.55) at +0.40 eV. Within 1.5 eV of the Fermi level it is lowest (0.013) at −0.75 eV."]}, "run_times": {"this_property": ["Our DFT code, r²SCAN single point with density of states (16 atoms, 6×6×6 k-mesh, 11×11×11 k-mesh for the density of states): 2.3 min on 16 vCPUs (Intel Xeon)."]}}